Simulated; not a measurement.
{"formula": "La2Zn2O5", "space_group": "Pnma", "property": "point defect", "of": {"defect": "O vacancy", "site": ["O", "8d", 0.2143, 0.5174, 0.2878]}, "method": {"name": "HSE06 supercell at one k-point, with the atoms held where r²SCAN left them after a search in PBEsol, and corrected for its size", "program": "VASP 6.6.1, with our DFT code for the band gap and the permittivities, and pydefect 0.10.1 for the correction", "known_error": "Seven anion vacancies' levels were 0.5 eV from measured ones on average."}, "notes": ["The remaining notes are on the crystal's structure and ground state.", "The gap of an oxide of Zn, Cd, In or tetravalent Sn in r²SCAN is often half the real one."], "caution": "Some of these results are doubtful; see the notes after them.", "structure": {"cell": {"a": 5.545, "b": 15.868, "c": 5.682}, "sites": [["La", "8d", 0.0288, 0.1133, 0.4882], ["Zn", "4a", 0, 0, 0], ["Zn", "4c", 0.0439, 0.25, 0.9487], ["O", "4c", 0.399, 0.25, 0.8775], ["O", "8d", 0.0353, 0.6415, 0.9189], ["O", "8d", 0.2143, 0.5174, 0.2878]], "relaxed_in": "r²SCAN", "starting_structure": "a calculated one from the Alexandria database"}, "values": {"host_band_gap_eV": 3.4, "stable_charges": [2, 0], "further_charges_may_be_stable": true, "transition_levels": [{"charges": "+2/0", "above_valence_band_eV": 2.05, "below_conduction_band_eV": 1.34}]}, "ground_state": {"method": "r²SCAN", "program": "our DFT code", "energy_above_hull_meV_per_atom": 52, "magnetic_order": "none"}, "notes_on_the_results": {"notes": ["Charges from +2 to 0 were calculated, in a supercell of 144 atoms whose images lie 11.4 Å apart. There, at one mean-value k-point, away from Γ, VASP relaxed eight defect structures with PBEsol, and then, with r²SCAN, the best at each charge that the defect held. A relaxation stops, often at its first step in the second functional, once it is predicted to gain under 4 meV more in the first or 8 meV in the second, and that gain is counted. One that runs out of steps may have up to 50 meV left. The size correction (after Kumagai and Oba) uses a static permittivity of 23 to 27 by axis. Of three sites it is on the one that is lowest at a charge of +2, by 0.90 and 1.23 eV in PBEsol. Its other charges were started only there, and on another site its levels may differ.", "VASP then ran HSE06 on three of the defect's structures and on the perfect cell, with the atoms held. Those are the states that were stable in r²SCAN or might become so, and the hybrid hasn't tested any other charge. The valence-band top is the perfect cell's highest level, moved by r²SCAN's step from its k-point to the true top, and the gap of 3.4 eV is HSE06's by our DFT code.", "As the Fermi level rises through the gap, the defect's charge goes from +2 to 0. (+2/0) lies 2.05 eV above the valence-band top and 1.34 eV below the conduction-band bottom. It takes more than one electron at once, but there the charge +1 lies 0.03 eV higher, so near that a negative U isn't shown. No negative state was found to be stable in the gap.", "Counting from the valence-band top, the study from r²SCAN's energies, in the same gap, has (+2/0) at 2.09 eV.", "At a charge of +2, its 2 nearest Zn (at first 2.01 to 2.04 Å away) move about 0.05 Å outwards, and its nearest La (at first 2.40 Å away) moves about 0.1 Å outwards. At a charge of 0, its 2 nearest Zn (at first 2.01 to 2.04 Å away) move about 0.6 Å inwards, and its nearest La (at first 2.40 Å away) moves about 0.2 Å outwards.", "No run was made at a negative charge, since the search stops where PBEsol shows no level of the defect's own for more electrons, so such a state isn't ruled out.", "HSE06 often makes so wide a gap too narrow, by a few tenths of an eV or, in the widest, by over 2 eV, so levels may lie further from one edge or both than is given, and one just inside the true gap may be missed."]}, "run_times": {"this_property": ["Our DFT code, r²SCAN single point (36 atoms, 18 k-points): 64 s on 4 vCPUs (AMD EPYC 7R43).", "Our DFT code, HSE06 single point (36 atoms, 18 k-points): 6.5 min on 16 vCPUs (AMD EPYC).", "Our DFT code, r²SCAN single point with band energies (36 atoms, 36 k-points, bands at 4 k-points): 33 s on 4 vCPUs (Intel Xeon 6975P-C).", "Our DFT code, r²SCAN DFPT Γ-point phonons, permittivity and Born charges with their ground state (36 atoms, 32 k-points, further k-points of its own for the field's response): 10 s on one H100 GPU.", "pydefect, finite-size charge corrections, 10 runs: 2 to 7 s each on 4 vCPUs, summing to 29 s.", "Its runs, timed or not, include those on the perfect crystal, and the semilocal search for the defect's structures."]}}